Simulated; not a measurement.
{"formula": "SrZrN2", "space_group": "P4/nmm", "property": "band gap under pressure", "method": {"name": "r²SCAN, from cells of slightly less and more volume with the shape and atoms relaxed, at 0 K", "program": "dft", "known_error": "In our tests of r²SCAN on nine mostly stiff crystals without moments, the gap's dE/d ln V was on average 1.0 eV from the measured one and its dE/dP 7 meV per GPa, though a soft crystal's error per GPa can be many times that."}, "notes": ["The remaining notes are on the crystal's structure and ground state.", "The gap in r²SCAN is typically 20 to 30% too narrow, by our tests."], "caution": "Some of these results are doubtful; see the notes after them.", "structure": {"origin_choice": 2, "cell": {"a": 4.056, "c": 8.275}, "sites": [["Sr", "2c", 0.25, 0.25, 0.3579], ["Zr", "2c", 0.25, 0.25, 0.9052], ["N", "2a", 0.75, 0.25, 0], ["N", "2c", 0.25, 0.25, 0.6626]], "relaxed_in": "r²SCAN", "starting_structure": "a calculated one from the Materials Project"}, "values": {"gap_slope_with_pressure_meV_per_GPa": -5.4, "gap_slope_with_log_volume_eV": 0.62, "least_direct_gap_slope_with_log_volume_eV": 0.62, "hydrostatic_bulk_modulus_GPa": 116}, "ground_state": {"method": "r²SCAN", "program": "dft", "energy_above_hull_meV_per_atom": 0, "band_gap_eV": 1.7, "magnetic_order": "none"}, "notes_on_the_results": {"notes": ["With 2% less and more volume (steps of 0.02 in ln V), and the shape and atoms relaxed, the pressure changes by +2.41 and −2.23 GPa, which is a bulk modulus of 116 GPa. Each 1% of volume changes a by 0.30% and c by 0.39%.", "The r²SCAN gap changes by −14 meV when squeezed and by +11 meV when stretched, so dE/d ln V is 0.62 eV and dE/dP is −5.4 meV per GPa.", "The gap stays direct, so the least direct gap has nearly the same slope.", "A slope of under 1 eV in the volume is within the method's error, so even its sign is unsure."]}, "run_times": {"this_property": ["r²SCAN relaxation in a fixed cell, 5 runs (8 atoms, 294 k-points): from 12 s (1 step) to 22 s (5 steps) on 4 vCPUs (AMD EPYC), summing to 84 s.", "r²SCAN single point with band energies, 3 runs (8 atoms, 64 k-points, bands at 24 k-points): 6 to 7 s each on 4 vCPUs (AMD EPYC), summing to 20 s.", "Together these used 6.9 vCPU-minutes."]}}